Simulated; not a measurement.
{"material": "amorphous Si₉₀N₁₀ at 2.528 g/cm³", "nominal_atomic_percent": {"N": 10.0, "Si": 90.0}, "how_its_cells_were_made": "Learned potentials (NEPs) cooled 6 melts of about 100 atoms (starting temperature 2600 to 2900 K) at 4.8 to 72 K/ps, at the stated density. Of several coolings of each, the amorphous one of lowest energy was annealed by the learned potential PET-MAD. The amorphous ones were 4 from NEP89 and 2 from the NEP fitted to PBEsol. VASP, in r²SCAN+rVV10 without spin, then relaxed each glass's atoms at 0 K. Springs hindered gas molecules from forming while it was hot, and where there is Si they also hinder any O from bonding to C or H. The density is an input. So fast a quench leaves far more dangling bonds than a real film has, and the composition may really crystallise or unmix.", "cell": "Number 4 of 6. One cell's values scatter about the glass's.", "atoms_in_the_cell": {"N": 10, "Si": 90}, "structure": {"method": "A learned potential's quench, last relaxed in r²SCAN+rVV10 by our DFT code.", "cubic_cell_side_angstrom": 12.056, "positions_angstrom": {"N": [[0.37, 9.5, 5.27], [1.07, 9.6, 2.56], [1.34, 9.36, 11.74], [1.04, 6.81, 0.67], [11.8, 7.53, 10.38], [10.74, 8.22, 3.57], [10.55, 8.22, 0.67], [2.52, 11.55, 0.89], [3.75, 5.02, 6.0], [10.92, 5.34, 0.1]], "Si": [[6.72, 11.67, 9.7], [4.77, 5.38, 10.26], [11.73, 4.48, 8.88], [3.89, 7.55, 10.43], [10.4, 3.2, 2.95], [4.75, 0.6, 8.79], [1.16, 6.21, 4.13], [3.67, 8.54, 8.31], [7.61, 3.12, 9.05], [5.28, 3.01, 3.58], [7.92, 2.11, 6.95], [9.21, 10.68, 5.99], [11.65, 1.62, 4.2], [4.52, 6.48, 2.93], [8.71, 11.57, 3.86], [11.95, 6.77, 8.82], [2.67, 1.06, 5.88], [9.81, 3.48, 9.75], [3.88, 8.36, 1.74], [5.08, 10.16, 5.02], [0.18, 10.56, 8.64], [11.55, 6.94, 12.0], [3.46, 6.38, 4.95], [8.8, 10.38, 9.96], [1.3, 5.53, 1.81], [1.68, 2.53, 4.4], [10.53, 7.62, 7.18], [6.39, 0.8, 5.81], [2.4, 5.05, 7.12], [10.52, 1.57, 10.78], [11.32, 9.71, 6.6], [2.01, 11.87, 9.24], [6.85, 1.12, 3.4], [10.9, 11.74, 3.2], [3.29, 3.66, 10.69], [7.21, 7.49, 0.23], [11.77, 9.64, 3.66], [11.36, 1.7, 6.55], [6.7, 7.45, 5.76], [2.37, 0.59, 11.56], [1.83, 3.55, 8.81], [4.63, 1.89, 6.79], [9.41, 5.01, 11.35], [3.51, 10.79, 7.7], [0.85, 4.4, 5.51], [11.36, 11.81, 0.94], [9.54, 5.06, 4.07], [7.93, 4.35, 0.92], [2.24, 7.92, 0.1], [3.23, 11.41, 4.37], [6.6, 7.34, 3.44], [6.9, 5.34, 6.67], [4.49, 8.14, 6.1], [9.54, 0.52, 7.29], [4.94, 4.56, 1.86], [6.69, 5.26, 8.98], [11.0, 3.99, 6.75], [2.88, 4.05, 0.97], [6.09, 5.44, 0.11], [2.57, 9.38, 3.46], [1.65, 8.3, 5.38], [0.08, 9.24, 10.52], [3.14, 2.47, 2.65], [9.68, 8.02, 2.18], [1.82, 7.32, 7.57], [0.31, 1.82, 0.1], [8.31, 9.88, 2.33], [7.56, 9.24, 6.99], [8.42, 2.35, 2.07], [10.39, 9.81, 11.95], [8.78, 4.12, 6.05], [10.91, 6.9, 4.73], [1.18, 10.45, 1.04], [11.66, 4.07, 1.14], [8.16, 10.89, 0.24], [6.88, 1.71, 10.78], [8.78, 8.34, 8.73], [5.84, 10.93, 11.72], [8.1, 6.7, 10.25], [5.63, 11.73, 1.89], [8.31, 6.18, 2.4], [5.3, 8.71, 11.91], [6.1, 9.63, 2.95], [5.11, 3.97, 5.82], [5.93, 10.94, 7.05], [3.44, 0.22, 2.21], [8.68, 1.12, 0.14], [10.42, 11.87, 9.3], [4.44, 1.62, 10.92], [1.35, 1.49, 7.75]]}}, "density": {"method": "It's an input.", "g_per_cm3": 2.53}, "pressure": {"method": "The static pressure at that density, in r²SCAN+rVV10 by our DFT code.", "known_error": "It was within 1.5 GPa of VASP's in 19 films. It depends on the quench, and isn't a prediction of a deposited film's stress.", "gpa": 3.0}, "thermal_conductivity": {"method": "Calculated by the harmonic theory of Allen and Feldman, in r²SCAN+rVV10 without spin, by our plane-wave PAW DFT code. That relaxed the cell's atoms again at its volume, to 0.003 eV/Å, and found its force constants by perturbation theory, at 500 eV and the k-point (¼, ¼, ¼). They were interpolated to 4×4×4 wavevectors. The long-ranged forces of the Born charges are left out in this cell, where the filled and empty levels at that k-point, which may be a defect's, lie within 0.5 eV, and the levels there are smeared by 0.05 eV. A mode's diffusivity sums its couplings to the others by the heat flux, and we gave that sum's delta function a Gaussian's standard deviation of 1.2 meV, which is four spacings of the lower half of the modes. The modes have Bose–Einstein statistics, and the structure is frozen at every temperature. Anharmonicity, the long free paths of sound waves, any electrons' heat and a film's interfaces are left out.", "known_error": "It failed its check, and can read far too low. For 17 films of silicon nitride, silicon and carbon at room temperature, it gave a median 0.7 of the measured value, and 0.4 to 1.0 for eight in ten. It told them apart no better than one constant does. Hydrogenated silicon came out at a third of the measured value, and a bulk diamond-like carbon at under a tenth. Three carbon films read 0.8 to 1.5 at room temperature, and 0.4 to 0.9 at 100 K.", "cautions": ["Some of these results are doubtful; see the notes after them."], "at_300_k_w_per_m_k": 0.74, "along_x_y_and_z_at_300_k_w_per_m_k": [0.675, 0.754, 0.792], "by_temperature_w_per_m_k": {"100 K": 0.429, "150 K": 0.574, "200 K": 0.658, "250 K": 0.709, "300 K": 0.74, "400 K": 0.776, "500 K": 0.794, "600 K": 0.804}, "notes_on_the_results": {"cautions": ["In this cell, halving or doubling the Gaussian changes the value at 100 K by 13%."]}}, "run_times": ["r²SCAN+rVV10 relaxation, perturbation theory and Allen–Feldman sums in our DFT code (100 atoms): 709 s on 16 vCPUs (AMD EPYC)."]}